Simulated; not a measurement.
{"material": "amorphous SiO₂/largely crystalline HfO₂ with an oxide layer of 75% Mo and 25% Gd", "family": "dipole layers between amorphous silica and largely crystalline hafnia", "design": {"dopant": "Mo", "codopant": "Gd", "share": 25}, "added_cations_1e14_per_cm2": {"Gd": 1.81, "Mo": 5.44}, "method": "Learned potentials made this structure. NEP89 quenched the two films, and PET-MAD relaxed them, and then, with every mass set to 25 u, melted the middle of the stack at 5000 K, held it at 3200 K for 4.5 ps, cooled it to 1400 K in 9 ps and then to 100 K, and relaxed it. r²SCAN in VASP at 420 eV (PAW, Γ point, dipole correction) then relaxed it for up to 12 steps, towards 0.12 eV/Å. Atoms tagged 0 stayed where the potentials put them, and those tagged 2 moved as one body. A threshold shift is the vacuum step of a blank, which is the same stack with a layer of HfO₂, less this stack's. The learned potential is poor for open 4f shells, so it melted Y in place of Gd, and only the DFT relaxation tells the two apart. There Gd is trivalent, with its 4f electrons held in the core, so their levels are left out of the gap. Our DFT code has no PAW file of Eu, Gd or Yb with 4f in the core, so VASP calculated these cells. The undoped ones are our DFT code's.", "check_against_measurements": "This method missed its check: for six elements, differences between mean shifts were 0.32 V off, where 0.25 was allowed and predicting no change gives 0.44. That supports a large change's direction, and not its size. The other quantities are unchecked. Measured with Gd alone, in other stacks: about −0.35 V from a cap of unknown dose, though +0.11 V without the gate's silicon overlayer (Caraveo-Frescas et al., Applied Physics Letters, 2012). No measured shift was compared for Mo.", "limits": "There is no silicon channel, gate metal or fixed charge, and the layer was put at the interface by hand. The potentials have no explicit long-range electrostatics. PET-MAD's energies favour large dipoles more than r²SCAN's do, so it probably exaggerates differences between layers. The slab's free faces can set its gap. The melt's height is fixed by an assumed volume for each oxide, which the added thickness mostly repeats.", "note": "This is one small glass. Its step scatters from glass to glass by 0.6 to 1.2 V, depending on the layer, so only the mean of many is a prediction. A state's shares are of its weight inside VASP's PAW spheres, and another division would give other shares.", "zero_of_the_shifts": "The blank only adds HfO₂ to HfO₂, which should shift nothing, yet its vacuum step lies 0.26 ± 0.05 V from that of the stack with no layer, for an unknown cause. So the zero of these shifts is unsure by about that much, and those from the blank were mostly more negative than the measured ones.", "threshold_shift_of_all_cells_V": {"mean": -0.372, "standard_error": 0.076, "cells": 127, "mean_from_the_stack_with_no_layer": -0.111}, "r2SCAN": {"vacuum_step_hafnia_less_silica_eV": -0.639, "slab_gap_eV": 2.635, "highest_filled_state_shares": {"Si": 0.0, "O": 0.94, "Hf": 0.06, "Mo": 0.0, "Gd": 0.0}, "lowest_empty_state_shares": {"Si": 0.0, "O": 0.22, "Hf": 0.04, "Mo": 0.72, "Gd": 0.02}, "threshold_shift_V": -0.602, "largest_force_left_eV_per_angstrom": 0.282, "dopants": {"Gd": {"effective_coordination_number": 6.95, "oxygen_bond_angstrom": 2.386, "share_of_its_oxygens_on_Si": 0.0, "share_of_its_oxygens_on_Hf": 0.62}, "Mo": {"effective_coordination_number": 4.36, "oxygen_bond_angstrom": 1.817, "share_of_its_oxygens_on_Si": 0.19, "share_of_its_oxygens_on_Hf": 0.52}}, "Si_O_Si_bridges": 44, "oxygens_on_one_Si": 8, "O_O_bonds": 0}, "structure_from_the_learned_potentials": {"cell_angstrom": [10.5, 10.5, 30.0], "elements": "Si Si O O O O Si Si O Si Si Si O O Si O O O O O Si Si Si O Si Si O O Si Si O Si O O O O O Si Si O O O O O O O O O O O Si O Si O O O Si O O O Si O O O O O O O O Si Si O O O O O Hf Hf Hf O O O Hf O O O O O Hf O Hf O Hf O O O O Hf O O Hf O Hf Hf Hf O O Hf Hf O Hf O O O O O Hf O O O O O Hf Hf Hf O Hf O Hf O O O O O O Hf O O O O O Hf O Hf Mo O Gd O Mo O O O O Gd Mo O O O O O O O O O O O O Mo Mo O O Mo O", "tags": "11101110100010000010101010011111000100001110011001001010010111100110010111211111121212222121212112221222111211222212111221212112221111222222112111111111111111111111111111111", "positions_angstrom": [[2.113, 9.234, 12.499], [8.101, 1.078, 9.003], [1.781, 5.628, 9.316], [2.651, 1.291, 7.041], [8.4, 2.473, 18.181], [8.848, 2.154, 12.298], [5.915, 7.878, 11.152], [8.625, 1.405, 5.931], [6.85, 5.728, 13.762], [2.862, 2.906, 6.971], [1.826, 6.92, 8.324], [10.411, 3.842, 5.882], [5.076, 4.065, 12.958], [6.499, 3.457, 7.204], [7.624, 4.631, 7.249], [4.256, 3.054, 6.05], [7.015, 5.874, 6.425], [8.949, 10.359, 5.509], [1.777, 9.699, 16.702], [7.37, 8.236, 5.383], [9.831, 9.028, 13.269], [3.783, 0.12, 7.078], [2.442, 4.22, 9.709], [3.461, 9.398, 6.047], [9.521, 0.847, 11.616], [7.291, 8.768, 8.589], [8.755, 1.414, 7.574], [8.999, 4.517, 13.609], [9.526, 3.643, 12.368], [7.943, 3.956, 10.093], [9.263, 0.643, 10.04], [3.582, 3.943, 12.421], [2.096, 7.242, 5.178], [6.136, 8.044, 7.699], [7.091, 1.838, 5.445], [2.746, 4.97, 13.426], [9.135, 4.276, 6.794], [0.604, 6.722, 5.665], [6.324, 7.329, 6.236], [3.176, 3.6, 8.43], [0.652, 1.006, 11.8], [0.625, 8.579, 12.387], [7.518, 2.456, 9.625], [7.843, 4.937, 8.812], [9.776, 2.42, 5.299], [7.169, 8.083, 10.085], [1.937, 8.212, 9.311], [1.421, 3.504, 6.464], [3.222, 7.095, 7.501], [9.388, 4.183, 10.823], [3.409, 7.758, 6.023], [8.639, 8.682, 7.63], [6.171, 5.116, 12.396], [4.869, 7.239, 5.514], [4.585, 8.355, 10.357], [10.0, 7.893, 5.4], [8.78, 8.806, 5.982], [2.678, 9.862, 11.117], [7.026, 10.352, 8.837], [5.589, 6.319, 11.504], [1.444, 2.415, 11.753], [7.005, 4.251, 11.361], [1.481, 3.017, 10.243], [5.224, 0.85, 6.854], [3.758, 9.966, 8.539], [0.602, 3.467, 12.649], [3.486, 4.525, 10.916], [0.204, 5.249, 5.045], [0.657, 6.54, 7.282], [3.252, 9.088, 9.797], [5.748, 2.313, 6.332], [8.966, 10.055, 12.371], [8.9, 4.802, 20.051], [6.318, 2.46, 21.223], [7.911, 2.495, 24.95], [3.075, 7.862, 12.744], [10.472, 2.584, 17.542], [2.28, 1.952, 19.589], [4.845, 4.268, 20.665], [3.264, 7.179, 17.743], [0.289, 1.201, 19.166], [2.662, 5.999, 24.944], [5.458, 7.805, 20.71], [10.353, 2.498, 24.893], [0.461, 6.299, 17.334], [7.913, 5.993, 24.945], [2.655, 9.498, 24.947], [10.307, 7.75, 22.936], [9.058, 7.746, 24.523], [3.642, 8.095, 20.288], [6.471, 9.494, 23.422], [1.188, 2.428, 21.309], [9.059, 0.744, 24.525], [6.022, 8.066, 18.714], [7.584, 4.241, 23.133], [1.045, 3.842, 19.063], [6.065, 9.592, 21.323], [3.805, 0.746, 24.523], [5.057, 0.745, 22.938], [7.586, 0.742, 23.137], [6.997, 7.661, 14.335], [5.058, 7.744, 22.936], [3.805, 7.747, 24.52], [3.808, 4.247, 24.524], [5.06, 0.815, 20.767], [9.119, 2.397, 21.096], [4.63, 2.64, 15.573], [1.222, 5.999, 23.417], [2.197, 5.42, 18.009], [6.014, 5.936, 21.239], [6.471, 5.993, 23.422], [7.585, 7.746, 23.135], [5.057, 4.245, 22.94], [10.309, 0.746, 22.937], [8.948, 9.465, 20.67], [10.354, 5.998, 24.89], [10.291, 7.961, 20.708], [4.618, 6.79, 14.932], [3.289, 0.201, 19.782], [2.335, 7.75, 23.128], [2.336, 0.749, 23.131], [0.728, 6.046, 21.247], [6.47, 2.492, 23.423], [7.791, 3.243, 19.894], [1.219, 9.499, 23.418], [2.329, 1.712, 15.16], [2.702, 8.866, 18.721], [10.349, 9.499, 24.892], [1.222, 2.498, 23.42], [2.66, 2.498, 24.948], [6.059, 0.454, 18.981], [1.506, 3.891, 16.586], [6.056, 4.016, 19.07], [4.06, 2.493, 18.084], [5.096, 9.494, 24.89], [9.058, 4.243, 24.52], [5.102, 2.494, 24.896], [5.104, 5.998, 24.896], [7.907, 9.495, 24.955], [2.336, 4.248, 23.133], [3.829, 2.501, 20.825], [0.059, 4.189, 20.862], [10.308, 4.244, 22.934], [10.014, 0.575, 20.896], [3.157, 2.866, 16.528], [7.554, 2.784, 15.117], [6.244, 2.546, 17.139], [10.393, 9.797, 14.566], [1.255, 0.236, 15.424], [6.296, 8.311, 16.155], [3.715, 4.776, 16.817], [4.248, 9.812, 17.332], [1.926, 1.702, 17.569], [5.292, 6.384, 17.161], [8.091, 4.406, 15.297], [8.28, 6.534, 16.074], [6.238, 8.451, 12.654], [2.936, 2.461, 12.401], [9.421, 4.122, 16.395], [6.712, 0.366, 16.483], [8.917, 7.218, 19.088], [2.286, 10.091, 13.838], [6.588, 4.694, 16.396], [0.948, 8.191, 19.125], [0.937, 9.572, 21.345], [3.423, 5.108, 19.641], [10.384, 1.306, 16.022], [9.43, 7.226, 17.387], [5.953, 9.698, 17.542], [9.562, 8.854, 16.962], [8.835, 7.895, 13.768], [3.067, 6.649, 14.093], [1.809, 7.035, 15.118]]}, "structure_after_r2SCAN": {"cell_angstrom": [10.5, 10.5, 30.0], "elements": "Si Si O O O O Si Si O Si Si Si O O Si O O O O O Si Si Si O Si Si O O Si Si O Si O O O O O Si Si O O O O O O O O O O O Si O Si O O O Si O O O Si O O O O O O O O Si Si O O O O O Hf Hf Hf O O O Hf O O O O O Hf O Hf O Hf O O O O Hf O O Hf O Hf Hf Hf O O Hf Hf O Hf O O O O O Hf O O O O O Hf Hf Hf O Hf O Hf O O O O O O Hf O O O O O Hf O Hf Mo O Gd O Mo O O O O Gd Mo O O O O O O O O O O O O Mo Mo O O Mo O", "tags": "11101110100010000010101010011111000100001110011001001010010111100110010111211111121212222121212112221222111211222212111221212112221111222222112111111111111111111111111111111", "positions_angstrom": [[2.134, 9.17, 12.543], [8.104, 1.07, 9.0], [1.777, 5.625, 9.311], [2.651, 1.291, 7.041], [8.262, 2.548, 17.928], [8.888, 2.103, 12.272], [5.918, 7.859, 11.116], [8.625, 1.405, 5.931], [6.865, 5.744, 13.661], [2.862, 2.906, 6.971], [1.826, 6.92, 8.324], [10.411, 3.842, 5.882], [5.114, 4.044, 12.871], [6.499, 3.457, 7.204], [7.624, 4.631, 7.249], [4.256, 3.054, 6.05], [7.015, 5.874, 6.425], [8.949, 10.359, 5.509], [1.587, 9.748, 16.607], [7.37, 8.236, 5.383], [9.81, 8.989, 13.222], [3.783, 0.12, 7.078], [2.429, 4.212, 9.706], [3.461, 9.398, 6.047], [9.555, 0.802, 11.573], [7.291, 8.768, 8.589], [8.755, 1.414, 7.574], [9.011, 4.526, 13.49], [9.565, 3.597, 12.316], [7.978, 3.929, 10.065], [9.303, 0.651, 9.989], [3.606, 3.894, 12.392], [2.096, 7.242, 5.178], [6.136, 8.044, 7.699], [7.091, 1.838, 5.445], [2.776, 4.888, 13.421], [9.135, 4.276, 6.794], [0.604, 6.722, 5.665], [6.324, 7.329, 6.236], [3.176, 3.6, 8.43], [0.683, 0.953, 11.761], [0.644, 8.513, 12.417], [7.508, 2.443, 9.601], [7.843, 4.937, 8.812], [9.776, 2.42, 5.299], [7.19, 8.078, 10.072], [1.931, 8.218, 9.301], [1.421, 3.504, 6.464], [3.222, 7.095, 7.501], [9.442, 4.105, 10.754], [3.409, 7.758, 6.023], [8.639, 8.682, 7.63], [6.19, 5.108, 12.313], [4.869, 7.239, 5.514], [4.592, 8.335, 10.317], [10.0, 7.893, 5.4], [8.78, 8.806, 5.982], [2.698, 9.81, 11.152], [7.026, 10.352, 8.837], [5.606, 6.285, 11.398], [1.479, 2.358, 11.719], [7.069, 4.234, 11.337], [1.49, 2.981, 10.212], [5.224, 0.85, 6.854], [3.758, 9.966, 8.539], [0.638, 3.412, 12.614], [3.475, 4.515, 10.904], [0.204, 5.249, 5.045], [0.657, 6.54, 7.282], [3.254, 9.078, 9.802], [5.748, 2.313, 6.332], [8.981, 9.98, 12.252], [8.828, 4.892, 19.658], [6.159, 2.63, 20.914], [7.755, 2.639, 24.65], [3.088, 7.785, 12.755], [10.321, 2.677, 17.284], [2.159, 2.071, 19.273], [4.723, 4.391, 20.398], [3.142, 7.279, 17.527], [0.178, 1.336, 18.88], [2.505, 6.143, 24.644], [5.251, 7.943, 20.506], [10.196, 2.642, 24.593], [0.302, 6.356, 17.157], [7.757, 6.137, 24.645], [2.498, 9.642, 24.648], [10.15, 7.894, 22.636], [8.901, 7.89, 24.223], [3.439, 8.199, 20.084], [6.314, 9.638, 23.123], [1.052, 2.546, 21.012], [8.902, 0.888, 24.225], [5.876, 8.229, 18.566], [7.427, 4.385, 22.833], [0.996, 3.936, 18.782], [5.881, 9.744, 21.04], [3.648, 0.89, 24.223], [4.9, 0.889, 22.638], [7.43, 0.886, 22.837], [6.953, 7.652, 14.315], [4.901, 7.888, 22.636], [3.648, 7.891, 24.22], [3.651, 4.391, 24.224], [4.904, 0.957, 20.476], [8.986, 2.552, 20.804], [4.501, 2.721, 15.288], [1.065, 6.143, 23.117], [2.078, 5.522, 17.692], [5.859, 6.073, 20.953], [6.315, 6.137, 23.122], [7.428, 7.89, 22.835], [4.9, 4.389, 22.64], [10.152, 0.89, 22.637], [8.829, 9.626, 20.413], [10.197, 6.142, 24.59], [10.148, 8.113, 20.459], [4.704, 6.803, 14.864], [3.159, 0.326, 19.5], [2.178, 7.894, 22.829], [2.18, 0.893, 22.831], [0.569, 6.165, 20.963], [6.314, 2.636, 23.123], [7.661, 3.376, 19.595], [1.062, 9.643, 23.118], [2.152, 1.84, 14.849], [2.56, 8.946, 18.481], [10.192, 9.643, 24.592], [1.065, 2.642, 23.12], [2.503, 2.642, 24.649], [5.88, 0.672, 18.698], [1.365, 3.981, 16.298], [5.94, 4.224, 18.777], [3.839, 2.66, 17.808], [4.939, 9.638, 24.59], [8.902, 4.387, 24.22], [4.945, 2.638, 24.597], [4.947, 6.142, 24.596], [7.75, 9.639, 24.656], [2.179, 4.392, 22.833], [3.675, 2.65, 20.508], [-0.057, 4.308, 20.56], [10.151, 4.388, 22.634], [9.895, 0.725, 20.62], [2.991, 2.956, 16.189], [7.528, 2.788, 14.927], [6.084, 2.548, 16.89], [10.332, 9.852, 14.47], [1.143, 0.344, 15.342], [6.218, 8.387, 16.054], [3.563, 4.908, 16.445], [4.099, 9.889, 17.079], [1.791, 1.71, 17.203], [5.236, 6.308, 17.195], [7.994, 4.428, 15.123], [8.1, 6.612, 16.006], [6.211, 8.418, 12.617], [2.99, 2.401, 12.318], [9.303, 4.245, 16.272], [6.562, 0.421, 16.228], [8.75, 7.346, 18.964], [2.282, 10.051, 13.869], [6.476, 4.702, 16.169], [0.79, 8.269, 18.862], [0.806, 9.728, 21.052], [3.397, 5.27, 19.281], [10.196, 1.435, 15.772], [9.293, 7.323, 17.268], [5.808, 9.774, 17.322], [9.382, 8.943, 16.795], [8.798, 7.875, 13.722], [3.116, 6.571, 14.106], [1.837, 6.99, 15.105]]}, "run_times": ["melt and quench of 2 cells with the learned potential PET-MAD, 64 runs (173 atoms): 2,677 to 6,083 s each on 4 vCPUs (AMD EPYC, Intel Xeon).", "r²SCAN relaxation in VASP, 128 runs (173 atoms): 1,698 to 10,120 s each on 16 vCPUs (AMD EPYC, Intel Xeon).", "HSE06 single point in VASP, 4 runs (173 atoms): 1,449 to 2,208 s each on 16 vCPUs (AMD EPYC, Intel Xeon)."]}